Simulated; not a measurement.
{"formula": "MgZnRhO4", "space_group": "Imma", "property": "surface energy and work function", "of": {"face": "(1 0 1)", "termination": "half a plane of Mg, with Zn at 0.68 Å beneath it as cut"}, "method": {"name": "r²SCAN on a slab", "program": "dft", "known_error": "In our r²SCAN tests on four faces of Fe and Ni, work functions were 0.25 to 1.0 eV too low, and Fe's mean surface energy matched measurement; other magnets' are untested."}, "notes": ["The slab was started in the crystal's magnetic order, and no other was tried at the face.", "The surface stress is rough: in our test on one face of a metal, it went from 0.8 to 1.9 N/m with the mesh and the thickness.", "The moments are sizes, for each element's outermost atoms, however deep those lie. Each is within a sphere whose radius is about 0.4 of its atom's shortest bond, so a change in that bond at the face changes the value by that alone.", "The cut leaves half of one plane on each side, and a face that ends in a whole plane can have very different values.", "The cut breaks 9.6 Mg–O (2.05 to 2.08 Å) and 6.4 Zn–O (2.01 Å) bonds per nm², for the two new faces together.", "The slab is bare and stoichiometric. A learned potential (PET-OMat) chose its cut and starting positions, from which r²SCAN relaxed it. A reconstruction may have been missed, and no other thickness was tried.", "The remaining notes are on the crystal's structure and ground state.", "Without a U, r²SCAN can turn an insulating oxide or halide with moments into a metal.", "r²SCAN can give a metal moments that are too large, or that the real one lacks, and can choose the wrong order."], "caution": "The crystal's structure or ground state is in some doubt; see the notes after the results.", "structure": {"cell": {"a": 5.886, "b": 6.082, "c": 8.403}, "sites": [["Mg", "4c", 0.25, 0.25, 0.25], ["Zn", "4e", 0, 0.25, 0.6413], ["Rh", "4a", 0, 0, 0], ["O", "8h", 0, 0.0172, 0.2339], ["O", "8i", 0.2278, 0.25, 0.0025]], "relaxed_in": "r²SCAN", "starting_structure": "a calculated one from the Alexandria database", "slab": {"atoms": 84, "thickness_A": 14.5, "surface_cell": {"a": 5.96, "b": 10.47, "gamma": 91.3}}}, "values": {"surface_energy_J_per_m2": 1.29, "work_function_eV": 3.72, "tensile_surface_stress_averaged_over_directions_N_per_m": -1.4, "outer_atoms_move_out_from_slab_middle_A": {"Mg": -0.17}, "moment_within_spheres_of_topmost_atoms_μB": {"Rh": 0.42}, "their_moment_within_spheres_in_the_crystal_μB": {"Rh": 0.51}}, "ground_state": {"method": "r²SCAN", "program": "dft", "energy_above_hull_meV_per_atom": 15, "magnetic_order": "antiferromagnetic", "kind_of_order_is_decided_in_this_method": false}, "notes_on_the_results": {"notes": ["Another cut of this face gives 1.36 J/m², as the mean of its two sides.", "The remaining notes are on the crystal's structure and ground state.", "The magnetic order is undecided, since the lowest states are too close to rank with confidence.", "The ground state leaves out spin–orbit coupling, which is strong on Rh, and can change or remove the moments, and with them the order and any gap."]}, "run_times": {"this_property": ["The learned potential PET-OMat, first guess at the structure, which DFT may not use (14 atoms): 10 s on 4 vCPUs (AMD EPYC).", "The learned potential PET-OMat, screening and relaxations of candidate slabs, 3 runs (at most 96 atoms): from 3.8 min (1 face) to 6.6 min (12 faces) on 16 vCPUs (AMD EPYC), summing to 15 min.", "r²SCAN relaxation in a fixed cell, 7 runs (spin-polarised, cell with vacuum): from 1.7 min (42 atoms, 49 k-points, 6 steps) to 11 min (84 atoms, 25 k-points, 9 steps) on 16 vCPUs, summing to 38 min.", "r²SCAN single point, 14 runs (spin-polarised): from 48 s (14 atoms, 1,400 k-points) to 9.5 min (84 atoms, 60 k-points, cell with vacuum) on 16 vCPUs, summing to 49 min.", "r²SCAN single point with band energies (84 atoms, 49 k-points, bands at 20 k-points, spin-polarised, cell with vacuum): 22 min on 16 vCPUs (Intel Xeon).", "Together these used 33 vCPU-hours.", "These runs were for 7 cuts of its faces together."]}}